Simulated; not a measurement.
{"formula": "NaTlUCl6", "space_group": "P-31c", "property": "magnetic ordering temperature, exchange couplings and magnons", "method": {"name": "r²SCAN+U (U = 1 eV on uranium) fit to collinear orders' energies, with a classical Monte Carlo", "program": "The DFT code and UppASD 6.0.2", "known_error": "Our tests had too few crystals with such spins to give its error."}, "notes": ["These values belong to the calculated collinear order, which may well not be the real one, and another order would have others.", "The couplings are from the energies of collinear orders, with the relaxed crystal held. 9 runs were made, in cells of up to 36 atoms. The k-meshes have 8 to 32 points.", "The Curie–Weiss temperature is much rougher than an ordering temperature, and can have the wrong sign where couplings compete.", "With the same couplings, quantum spins S would have mean-field and Curie–Weiss temperatures (S + 1)/S times as large as these classical ones.", "With a U the couplings and magnons may still be too strong. Classical spins order too low, which can hide that in the temperature.", "The remaining notes are on the crystal's structure and ground state.", "The ground state's moments on uranium are the spins alone, without the orbital moments that spin–orbit coupling brings. The real moments on uranium, and their order, may be quite different, or they may vanish.", "In our tests on UO₂, CeO₂ and CeF₃, the gap in r²SCAN+U was about 1 to 3 eV too narrow (against the measured gaps in Chen and Kaltsoyannis, J. Phys. Chem. C 126, 11426, 2022; Lukens et al., Chemical Science, 2023; and Itoh et al., Journal of Luminescence, 2009).", "With spin–orbit coupling a gap in r²SCAN+U is usually too narrow, so it needn't be nearer the real one than the gap without.", "r²SCAN+U can choose the wrong magnetic order, or give one to a crystal that really has none."], "caution": "Some of these results are doubtful; see the notes after them.", "values": {"curie_temperature_K": null}, "structure": {"cell": {"a": 7.1, "c": 13.579}, "sites": [["Na", "2c", "1/3", "2/3", 0.25], ["Tl", "2b", 0, 0, 0], ["U", "2d", "2/3", "1/3", 0.25], ["Cl", "12i", 0.0177, 0.377, 0.6374]], "relaxed_in": "r²SCAN+U (U = 1 eV on uranium)", "starting_structure": "a calculated one from the Alexandria database"}, "ground_state": {"method": "r²SCAN+U", "program": "dft", "energy_above_hull_meV_per_atom": 3, "magnetic_order": "ferromagnetic", "kind_of_order_is_decided_in_this_method": false}, "notes_on_the_results": {"notes": ["The fit is too poor for any of the figures below to be given as a value. Such a misfit comes from couplings of more than two spins, from orbitals that are filled differently in different orders, or from longer couplings than could be fitted.", "They are fitted to E = −Σ J e·e over pairs of unit vectors, so a positive J favours parallel spins. There are 2 couplings, out to 7.9 Å, which take in those of longer bonds. Of the couplings, 1 is too small to tell from none, and taken as none. The fit misses the energies by 0.03 meV per spin, where those energies span 0.18 meV per spin. The spins are U 2.0 μB, by the orders' net moments. Spin–orbit coupling is left out, and the functional describes the f moments of U badly, so what follows may be far from the truth.", "The chief couplings in meV, each with the first atom's number of such neighbours: U–U +0.03 (6 at 7.10 Å).", "All of one atom's couplings add up to: U +0.20 meV.", "In the model this order is stable against every small turn, so no spiral, canting or other order lies lower.", "In a classical Monte Carlo (UppASD) it orders at 0.38 K, against 0.76 K in mean field. In one direction its order has next to no stiffness, since its layers or chains are hardly coupled or since couplings cancel, and a lone layer or chain of such spins never quite orders. So the Monte Carlo's figure is only an estimate: the temperature at which the order spreads across the finite sample that was simulated, or across one of its layers. Whether and where the real crystal orders would depend on its anisotropy and on quantum fluctuations, which are left out. The Curie–Weiss temperature is +0.76 K for these classical spins.", "Magnons, by UppASD's linear spin-wave theory without anisotropy: their band is 0.30 meV wide, and some spins twist almost freely, at least in one direction, so no stiffness is given for the long waves.", "The remaining notes are on the crystal's structure and ground state.", "The magnetic order is undecided, since the lowest states are too close to rank with confidence. The spins lie 7.1 Å or more apart and hardly couple, so they would be paramagnetic at all but the lowest temperatures.", "The gap depends on the order: in r²SCAN+U and on the same k-points, another state, with opposed spins and no net moment, has a gap that is 0.06 eV wider."]}, "run_times": {"this_property": ["r²SCAN+U single point, 2 runs (18 atoms, 32 k-points, spin-polarised): 57 to 72 s each on 4 vCPUs (Intel Xeon).", "r²SCAN+U single point, 7 runs (36 atoms, spin-polarised): from 26 s to 69 s (both of those: 16 k-points) on 16 vCPUs, summing to 5.4 min.", "UppASD, classical Heisenberg Monte Carlo temperature scan with the model's ground state and spin waves (2 spins and 6 couplings per cell, supercells of some thousands of spins): 23 s on 16 vCPUs (Intel Xeon).", "Together these used 1.7 vCPU-hours."]}}